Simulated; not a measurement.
{"formula": "K2Ir(NH3)Cl5", "space_group": "Pnma", "property": "surface energy and band edges", "of": {"face": "(1 1 0)", "termination": "K (out of K2H), with Cl at 0.44 Å, half a plane of Cl at 1.19 Å, Cl at 1.55 Å, Cl at 2.16 Å, Ir at 2.33 Å, KH (out of K2H) at 2.46 Å and 2 H at 2.63 Å beneath it as cut"}, "method": {"name": "r²SCAN on a slab", "program": "dft"}, "notes": ["The cut isn't flat, but goes round some atoms.", "The slab is bare and stoichiometric. A learned potential (PET-OMat) chose its cut and starting positions, from which r²SCAN relaxed it, with its middle held.", "The values leave out spin–orbit coupling.", "The remaining notes are on the crystal's structure and ground state.", "In our tests on compounds of Rh, Ir, Pd, Pt or Au with oxygen or a halogen, the gap in r²SCAN was typically 30 to 50% narrower than HSE06's, which may itself be too wide.", "With spin–orbit coupling a gap in r²SCAN is usually too narrow, so it needn't be nearer the real one than the gap without."], "caution": "Some of these results are doubtful; see the notes after them.", "structure": {"cell": {"a": 13.567, "b": 9.783, "c": 7.27}, "sites": [["K", "8d", 0.1563, -0.0016, 0.119], ["Ir", "4c", 0.3889, 0.25, 0.1923], ["N", "4c", 0.0098, 0.25, 0.4753], ["H", "4c", 0.0745, 0.25, 0.4037], ["H", "8d", 0.0121, 0.1656, 0.5576], ["Cl", "4c", 0.2458, 0.25, 0.3847], ["Cl", "4c", 0.2906, 0.25, 0.9235], ["Cl", "4c", 0.4932, 0.25, 0.4542], ["Cl", "8d", 0.1089, 0.5092, 0.6919]], "relaxed_in": "r²SCAN", "starting_structure": "a calculated one from the Materials Project", "slab": {"atoms": 96, "thickness_A": 15.9, "surface_cell": {"a": 7.27, "b": 16.73, "gamma": 90.0}}}, "values": {"surface_energy_J_per_m2": null, "ionisation_energy_eV": null, "electron_affinity_eV": null}, "ground_state": {"method": "r²SCAN", "program": "dft", "energy_above_hull_meV_per_atom": 0, "magnetic_order": "none"}, "notes_on_the_results": {"notes": ["More than 3.5 Å below the face, neighbouring atoms move 0.5 Å against each other as the slab relaxes, so it may no longer be a piece of this crystal. So its figures are unreliable, and none is given as a value.", "The cut breaks 16.4 K–Cl (3.23 to 3.85 Å) bonds per nm², besides 1.6 H–Cl (2.33 Å) contacts and 3.3 H···Cl (2.37 Å) hydrogen bonds, for the two new faces together.", "The remaining notes are on the crystal's structure and ground state.", "The ground state's band edges weren't searched for again with spin–orbit coupling, so its gap with that may be too wide."], "on_the_method": {"known_error": "None applies, since it gives no value."}}, "run_times": {"this_property": ["The learned potential PET-OMat, first guess at the structure, which DFT may not use (48 atoms): 15 s on 4 vCPUs (AMD EPYC).", "The learned potential PET-OMat, screening and relaxations of candidate slabs, 4 runs: from 1.9 min (at most 128 atoms, 1 face) to 9.6 min (at most 200 atoms, 6 faces) on 16 vCPUs, summing to 24 min.", "r²SCAN relaxation in a fixed cell, 4 runs (cell with vacuum): from 22 s (48 atoms, 6 k-points, 5 steps) to 69 s (96 atoms, 4 k-points, 6 steps) on 16 vCPUs (AMD EPYC), summing to 3.1 min.", "r²SCAN single point, 8 runs: from 11 s (48 atoms, 24 k-points) to 48 s (96 atoms, 6 k-points, cell with vacuum) on 16 vCPUs (AMD EPYC), summing to 2.9 min.", "r²SCAN single point with band energies, 2 runs: 14 s (48 atoms, 18 k-points, bands at 1 k-point) and 64 s (96 atoms, 9 k-points, bands at 14 k-points, cell with vacuum) on 16 vCPUs (AMD EPYC).", "r²SCAN single point with band energies (48 atoms, 12 k-points, bands at 1 k-point): 31 s on 4 vCPUs (AMD EPYC).", "HSE06 single point with band energies (48 atoms, 8 k-points, bands at 1 k-point): 89 s on 32 vCPUs (Intel Xeon).", "HSE06 single point (48 atoms, 4 k-points, cell with vacuum): 63 s on 16 vCPUs (AMD EPYC).", "Together these used 9.4 vCPU-hours.", "These runs were for 3 cuts of its faces together."]}}